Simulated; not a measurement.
{"formula": "Li2CaLaF8", "space_group": "I-4", "property": "relaxed structure and formation energy", "method": {"name": "r²SCAN", "program": "dft", "known_error": "On oxides and halides in our tests, it missed measured formation enthalpies by 0.07 eV per atom and volumes by 1% on average. Its competing phases and elements may have used any of our builds. Put on one zero, their energies agreed within 0.13 meV per atom in nine of ten, but about one magnetic run in fifty ended in another state."}, "notes": ["A learned potential took the relaxation's first steps, and DFT finished it. No distortion of lower symmetry was looked for, except any that an order of spins or orbitals brings, so the crystal may be unstable against one.", "The hull is built from a list of measured and predicted phases of these elements, in the same method. Most of those were relaxed by a learned potential and then loosely by DFT, which in a few left the potential's cell as it was.", "The states at the Fermi level are averaged over about 0.1 eV.", "A label such as Li1 counts that element's sites, in the structure's order.", "The formation energy is relative to bcc Li, fcc Ca, double hcp La and F₂ molecules.", "Our list of phases has no other structure of this formula, so none was compared.", "r²SCAN can give a metal moments that are too large, or that the real one lacks, and can choose the wrong order."], "caution": "Some of these results are doubtful; see the notes after them.", "structure": {"cell": {"a": 5.224, "c": 11.426}, "sites": [["Li", "2a", 0, 0, 0], ["Li", "2c", 0, 0.5, 0.25], ["Ca", "2b", 0, 0, 0.5], ["La", "2d", 0, 0.5, 0.75], ["F", "8g", 0.142, 0.226, 0.3322], ["F", "8g", 0.1555, 0.7276, 0.9215]], "relaxed_in": "r²SCAN", "before_relaxation": {"source": "a calculated one from the Alexandria database", "space_group": "I-4", "cell": {"a": 5.348, "c": 11.395}, "sites": [["Li", "2a", 0, 0, 0], ["Li", "2c", 0, 0.5, 0.25], ["Ca", "2b", 0, 0, 0.5], ["La", "2d", 0, 0.5, 0.75], ["F", "8g", 0.149, 0.224, 0.3313], ["F", "8g", 0.1582, 0.7257, 0.9208]]}}, "values": {"formation_energy_eV_per_atom": -3.52, "energy_above_hull_meV_per_atom": 105, "cohesive_energy_eV_per_atom": 4.87, "band_gap_eV": 0.0, "states_at_fermi_level_per_eV_per_atom": 0.79, "unenhanced_sommerfeld_coefficient_mJ_per_K2_per_mol_of_atoms": 1.86, "density_g_per_cm3": 3.67, "volume_Å3_per_atom": 12.99, "magnetic_order": "ferromagnetic", "kind_of_order_is_decided_in_this_method": false, "net_moment_μB_per_formula_unit": 1.0, "dimensions_of_bonding": 3, "is_polar": false, "nearest_neighbours_Å": {"Li–F": 1.87, "Ca–F": 2.34, "La–F": 2.4}, "neighbours": {"Li1": "4 F at 1.87 Å [LiF₄ tetrahedron, angles 103 to 123°]", "Li2": "4 F at 1.87 Å [LiF₄ tetrahedron, angles 105 to 120°]", "Ca": "8 F (4 at 2.34 and 4 at 2.37 Å) [CaF₈ triangular dodecahedron]", "La": "8 F (4 at 2.40 and 4 at 2.43 Å) [LaF₈ triangular dodecahedron]", "F1": "1 Li at 1.87 Å, 1 Ca at 2.37 Å and 1 La at 2.40 Å", "F2": "1 Li at 1.87 Å, 1 Ca at 2.34 Å and 1 La at 2.43 Å"}, "shortest_distances_of_other_pairs_Å": {"Li–Ca": 3.69, "Li–La": 3.69, "Li–Li": 3.87, "Ca–La": 3.87}, "lowest_mixture_of_other_formulas": [{"formula": "LaF3", "space_group": "P-3c1", "share_of_atoms": 0.333, "formation_energy_eV_per_atom": -4.508, "structure_is_from": "the Materials Project"}, {"formula": "LiF", "space_group": "Fm-3m", "share_of_atoms": 0.333, "formation_energy_eV_per_atom": -3.171, "structure_is_from": "the Materials Project"}, {"formula": "CaF2", "space_group": "Fm-3m", "share_of_atoms": 0.25, "formation_energy_eV_per_atom": -4.245, "structure_is_from": "the Materials Project"}, {"formula": "F2", "space_group": "C2/c", "share_of_atoms": 0.083, "formation_energy_eV_per_atom": -0.048, "structure_is_from": "the Materials Project"}], "energy_above_that_mixture_meV_per_atom": 105}, "notes_on_the_results": {"notes": ["Through its 4 F, each Li shares corners with 4 Ca and 4 La. Through its 8 F, Ca shares edges with 4 La, and corners with 8 Li. Through its 8 F, La shares edges with 4 Ca, and corners with 8 Li.", "The magnetic order is undecided, since a rougher run with opposed spins, which are slight within the atomic spheres, ended near or below parallel spins and wasn't followed up.", "Its Fermi level lies about 0.1 eV below a gap of about 7.4 eV, with 1 hole between them for every 12 atoms. The crystal's carriers and moments are those of holes in its anions' p bands. A functional without exact exchange spreads such holes too far, and so can a hybrid on the same symmetric structure. A real crystal would probably trap them, on single anions or in bonds between two, and not be a magnetic metal."]}, "run_times": {"relaxation_and_ground_state": ["The learned potential PET-MAD, first guess at the structure, which DFT may not use (12 atoms): 15 s on 4 vCPUs (AMD EPYC).", "r²SCAN single point, 7 runs (12 atoms): from 4 s (128 k-points, light settings) to 12 s (75 k-points, spin-polarised) on 4 vCPUs, summing to 56 s.", "r²SCAN single point, 4 runs (12 atoms): from 7 s (600 k-points) to 16 s (128 k-points, spin-polarised, light settings) on 16 vCPUs, summing to 45 s.", "r²SCAN relaxation, 2 runs (12 atoms): 9 s (245 k-points, spin-polarised, 6 steps) and 11 s (600 k-points, 5 steps) on 16 vCPUs (AMD EPYC).", "r²SCAN single point with band energies, 2 runs (12 atoms, 600 k-points, spin-polarised): 9 s (bands at 18 k-points) and 17 s (bands at 231 k-points) on 16 vCPUs (AMD EPYC).", "Together these used 29 vCPU-minutes."]}}